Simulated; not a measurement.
{"title": "GeCl₂ leaving (*Ge)GeCl₃, on Ge(100)-(2×1), with one Cl on each dimer atom (after 2 HCl)", "sort": "elimination of a divalent product", "process": "chemical etching, by neutral molecules or atoms in a vacuum, with no ions, light or solvent", "equation": "(*Ge)GeCl₃ → *GeCl + GeCl₂(g)", "notation": "A star marks an atom that is bound to the rest of the solid, a dot a dangling bond, and (g) one molecule or atom in the gas.", "surface": "Ge(100)-(2×1), with one Cl on each dimer atom. The surface had already been through (*Ge)₂(*GeCl)GeCl + HCl(g) → (*Ge)₂GeCl₂ + *GeHCl. Then came (*Ge)₂GeCl₂ + HCl(g) → (*Ge)GeCl₃ + *GeH. Each earlier step gave the lowest such product that a search found, whatever its barrier.", "series": [{"series": "A surface atom hands back one end group and leaves with two (the atom's end groups: Cl₃; the atom's bonds to the solid: 1; the earlier steps: 2 × HCl; the group that moves: Cl)", "what_changes": "the surface and its site", "here": "Ge(100)-(2×1), with one Cl on each dimer atom; site 1; (*Ge)GeCl₃"}, {"series": "A surface atom hands back one end group and leaves with two (the surface: Ge(100)-(2×1), with one X on each dimer atom; the site: 1; the atom's end groups: X₃; the atom's bonds to the solid: 1; the earlier steps: 2 × HX; the group that moves: X)", "what_changes": "the halogen X", "here": "Cl"}], "method": {"slab": "The slab was cut from the bulk crystal, with 7 atomic layers and an H-capped back. The lowest 2 layers and their H are held. For this record DFT relaxed all but the 32 held atoms of the slab's 84 (Ge₅₆H₁₈Cl₁₀), in a periodic cell of 11.31 by 11.31 Å at 90° (1.28 nm²) that is 27.5 Å high.", "dft": "Plane-wave PAW DFT, with a cutoff of 510 eV (around which the plane waves fade out), a 2×2 mesh of k-points shifted from Γ by 0.5 and 0.5 of a step, Gaussian smearing of 0.01 eV and a dipole correction. Each gas is one molecule in a box, at the same cutoff. Structures were converged on r²SCAN+rVV10's own forces, to 0.03 eV/Å unless a doubt says otherwise, by our optimiser, in which a learned potential only chooses the next point. Each energy is then a single point with a search for lower electronic states, magnetic ones included. The values in HSE06-D3(BJ), rev-vdW-DF2 and RPBE are such single points on r²SCAN+rVV10's structures, and not those methods' own minima or saddles. RPBE has no dispersion term, so can put a state that dispersion binds, as it does a large adsorbed molecule, far too high.", "search": "Paths were searched with the potential PET-MAD (PET-MAD-S 1.6, learned from r²SCAN without spin), with D3(BJ) added. From 3 choices of reacting atoms it relaxed 97 poses with the bonds half made, tried to climb from 4 of them to saddles, and drove the bonds from 10 other starts, and found 6 paths, repeats included. 4 of the lowest paths were then tried in DFT. The record gives the lowest, preferring those without side reactions. Each saddle has a negative curvature in DFT, and was followed down on both sides. A lower path, or another reaction altogether, may exist. Beside those counts, a second search from 23 new starts, with another learned potential, offered DFT two further paths. The path that is given came from it. The lowest product was also sought by a second search, from new starts.", "clusters": "A value “on a cluster” is the slab's in HSE06-D3(BJ), plus the named method's less HSE06-D3(BJ)'s on H9Cl3Ge5, which is cut from each structure around the reacting atoms, with H on its 9 cut bonds. A gas is its own cluster. Those runs are the DFT code's, all-electron and scalar-relativistic, with the functionals in x2c-TZVPPall with added diffuse functions, and with no counterpoise correction. CCSD(T) is on restricted Hartree–Fock orbitals, with a frozen core and frozen natural orbitals, in x2c-TZVPPall, and MP2 adds the step to x2c-QZVPPall with diffuse functions, without extrapolating. Whatever the cluster leaves out, such as most of a molecule's binding by dispersion, stays the hybrid's. As a test of the cut, the change from r²SCAN+rVV10 to HSE06-D3(BJ) in the barrier differs by 0.04 eV between cluster and slab, or 4% of that value.", "zero_point_terms": "They are harmonic, from the vibrations of 8 atoms at and around the reacting bonds, with all the others held.", "warnings": "The optimiser's points go through the program's interface for dynamics, which can warn of a trajectory's energy whenever the search jumps to an unrelated structure. A real change of electronic state at a given structure shows against its single point, and is then listed as a doubt."}, "known_errors": ["Against seven measured activation energies of eliminations from silanes, halodisilanes and germanes in the gas, r²SCAN+rVV10 with zero-point terms was off by 0.18 eV on average (8%), and missed our mark on the changes between like reactions (0.28 eV off, or about 100% of their mean size). On those molecules ωB97M-V (7%) and CCSD(T) (5%) met our marks. Taking SiF₂, SiCl₂, GeCl₂ or GeBr₂ out of a whole dimer on a perfect (100) terrace needed about twice the energy that their measured desorption temperatures imply (2.1 eV or 93% more, for an assumed prefactor of 10¹⁴ per second), which missed our mark, so a real face probably loses them by another route.", "In a random 44 steps with a whole barrier, a harder search from another seed moved that by a mean 0.04 eV (3%), and lowered no highest saddle by over 0.05 eV, but in two it found only a barrier 0.3 or 0.5 eV (5 or 48%) higher. Of eight with a partial or stray path, it lowered one by 1.05 eV (75% of those barriers' mean). Of 11 with no barrier, it gave a saddle in one. ", "Energies are electronic ones, extrapolated to no smearing, with no zero-point, thermal or entropy terms and no spin–orbit coupling. They hold for this slab and coverage, and the slab's size wasn't varied for this case.", "A surface that earlier steps prepared may not be in its lowest form. ", "The earlier steps leave the group in a pit, where its neighbours' new atoms can press on it, and its leaving relieves that strain. "], "doubts": ["Some of these results are doubtful; see the notes after them."], "reacting_bonds": {"mechanism_searched": "The reacting Ge atom hands Cl to the Ge atom below it, and leaves.", "site_and_mechanism": "directly", "bonds_to_form": ["Ge41–Cl73"], "bonds_to_break": ["Ge49–Cl73", "Ge49–Ge41"]}, "outcome": "One saddle was found on the path.", "values": [{"quantity": "barrier", "definition": "The energy of the saddle less that of the surface before the step.", "eV": {"r²SCAN+rVV10": 0.99, "CCSD(T) on a cluster": 1.16, "HSE06-D3(BJ)": 1.06, "rev-vdW-DF2": 0.71, "RPBE": 0.79, "ωB97M-V on a cluster": 1.05}, "agreement": "The slab's 3 methods with dispersion span 0.35 eV, or 35% of r²SCAN+rVV10's value.", "zero_point_term_to_add_eV": {"r²SCAN+rVV10": -0.03}}, {"quantity": "reverse barrier", "definition": "The energy of the saddle less that of the path's end.", "eV": {"r²SCAN+rVV10": 0.77, "CCSD(T) on a cluster": 1.01, "HSE06-D3(BJ)": 0.87, "rev-vdW-DF2": 0.79, "RPBE": 1.37, "ωB97M-V on a cluster": 1.02}, "agreement": "The slab's 3 methods with dispersion span 0.10 eV, or 13% of r²SCAN+rVV10's value.", "zero_point_term_to_add_eV": {"r²SCAN+rVV10": 0.0}}, {"quantity": "reaction energy", "definition": "The energy of the products apart less that of the surface before the step. It's negative where the step releases energy. The surface after is the lowest of 2 relaxed forms.", "eV": {"r²SCAN+rVV10": 0.66, "CCSD(T) on a cluster": 0.66, "HSE06-D3(BJ)": 0.78, "rev-vdW-DF2": 0.3, "RPBE": -0.89, "ωB97M-V on a cluster": 0.56}, "agreement": "The slab's 3 methods with dispersion agree on the sign, and span 0.48 eV, or 73% of r²SCAN+rVV10's value. RPBE, without dispersion, has the opposite sign to r²SCAN+rVV10.", "zero_point_term_to_add_eV": {"r²SCAN+rVV10": -0.05}}, {"quantity": "reaction energy before anything leaves", "definition": "The energy of the path's end less that of the surface before the step.", "eV": {"r²SCAN+rVV10": 0.22, "CCSD(T) on a cluster": 0.15, "HSE06-D3(BJ)": 0.19, "rev-vdW-DF2": -0.08, "RPBE": -0.58, "ωB97M-V on a cluster": 0.03}, "agreement": "The slab's 3 methods with dispersion disagree on the sign, and span 0.30 eV, or 136% of r²SCAN+rVV10's value. RPBE, without dispersion, has the opposite sign to r²SCAN+rVV10.", "zero_point_term_to_add_eV": {"r²SCAN+rVV10": -0.03}}, {"quantity": "desorption energy of what leaves", "definition": "The energy of the products apart less that of the path's end. It includes the surface's relaxation afterwards, and no barrier to it was searched for.", "eV": {"r²SCAN+rVV10": 0.43, "CCSD(T) on a cluster": 0.51, "HSE06-D3(BJ)": 0.58, "rev-vdW-DF2": 0.37, "RPBE": -0.31, "ωB97M-V on a cluster": 0.53}, "agreement": "The slab's 3 methods with dispersion agree on the sign, and span 0.21 eV, or 49% of r²SCAN+rVV10's value. RPBE, without dispersion, has the opposite sign to r²SCAN+rVV10.", "zero_point_term_to_add_eV": {"r²SCAN+rVV10": -0.02}}], "rate_constants": {"about": "log₁₀ of rates in s⁻¹ over one saddle at one site, by harmonic transition-state theory. Each takes its method's energies, and r²SCAN+rVV10's quantum vibrations of the atoms that the zero-point terms cover, with those under 50 cm⁻¹ raised to that. The spread is that of the methods with dispersion. It isn't the whole error, since tunnelling, other paths, anharmonic motion and the other atoms' entropy are left out. None is given where a barrier is too low for the theory, or from a molecule that the method binds by under 3kT. They haven't been checked against measurements, and aren't rates of growth or etching.", "tables": [{"of": "From the surface before the step over the saddle.", "rates": [{"celsius": 25, "log10_per_second": {"r²SCAN+rVV10": -3.4, "CCSD(T) on a cluster": -6.2, "HSE06-D3(BJ)": -4.5, "rev-vdW-DF2": 1.4, "RPBE": 0.1, "ωB97M-V on a cluster": -4.4}, "spread_in_decades": 7.6}, {"celsius": 250, "log10_per_second": {"r²SCAN+rVV10": 3.8, "CCSD(T) on a cluster": 2.2, "HSE06-D3(BJ)": 3.1, "rev-vdW-DF2": 6.5, "RPBE": 5.8, "ωB97M-V on a cluster": 3.2}, "spread_in_decades": 4.3}, {"celsius": 600, "log10_per_second": {"r²SCAN+rVV10": 7.6, "CCSD(T) on a cluster": 6.6, "HSE06-D3(BJ)": 7.2, "rev-vdW-DF2": 9.2, "RPBE": 8.8, "ωB97M-V on a cluster": 7.3}, "spread_in_decades": 2.6}]}, {"of": "Backwards from the path's end over the saddle.", "rates": [{"celsius": 25, "log10_per_second": {"r²SCAN+rVV10": -1.2, "CCSD(T) on a cluster": -5.4, "HSE06-D3(BJ)": -2.9, "rev-vdW-DF2": -1.5, "RPBE": null, "ωB97M-V on a cluster": -5.5}, "spread_in_decades": 4.3}, {"celsius": 250, "log10_per_second": {"r²SCAN+rVV10": 4.4, "CCSD(T) on a cluster": 2.0, "HSE06-D3(BJ)": 3.4, "rev-vdW-DF2": 4.2, "RPBE": null, "ωB97M-V on a cluster": 1.9}, "spread_in_decades": 2.5}, {"celsius": 600, "log10_per_second": {"r²SCAN+rVV10": 7.3, "CCSD(T) on a cluster": 5.9, "HSE06-D3(BJ)": 6.8, "rev-vdW-DF2": 7.2, "RPBE": null, "ωB97M-V on a cluster": 5.9}, "spread_in_decades": 1.4}]}]}, "notes": ["A separate search over sites and conformers found no product of this equation alone that lies more than 0.05 eV below this path's."], "states": {"about": "All of these are r²SCAN+rVV10's, unless a key names another method. An atom's number is its place in the cell, and a bonded neighbour is any atom within about 1.3 times the sum of the covalent radii, which at a saddle can be a mere contact. Energies count from the surface before the step, with any arriving gas far away. An imaginary wavenumber is from DFT's curvature along a direction that the optimiser's model gave, so its size is a lower limit. Bader's charges are left out where their basins were doubtful, and on a slab with covalent bonds between like atoms, where their signs can mislead. Löwdin's are on another scale, and are too positive by the electrons that their orbitals miss, as their mean shows. A slab's gap and edges are those of the whole thin slab at its k-points, surface states and underside included, so they aren't the material's own. Those points omit Γ, so they can overstate even the slab's gap, and serve only to compare states. Where a molecule has no bound empty level, its LUMO is a state of its box. The dipole is the whole cell's, and is positive where its positive end is on top.", "in_order": [{"state": "the surface before the step", "is": "a minimum", "energy_eV": 0.0, "lengths_Å": {"Ge41–Cl73": 3.5, "Ge49–Cl73": 2.15, "Ge49–Ge41": 2.49}, "bonded_neighbours_Å": {"Ge41": "Ge56 2.49, Ge49 2.49, Ge33 2.49, Ge36 2.51", "Ge49": "Cl81 2.15, Cl73 2.15, Cl83 2.16, Ge41 2.49", "Cl73": "Ge49 2.15"}, "loewdin_charges_e": {"Ge41": -0.01, "Ge49": 0.74, "Cl73": -0.19, "mean of all atoms": 0.03}, "gap_eV": {"r²SCAN+rVV10": 1.43, "HSE06-D3(BJ)": 1.85}, "band_edges_from_the_vacuum_eV": {"r²SCAN+rVV10": {"highest_filled": -6.45, "lowest_empty": -5.02}, "HSE06-D3(BJ)": {"highest_filled": -6.71, "lowest_empty": -4.85}}, "dipole_e_Å": -1.13}, {"state": "the path's start", "is": "a minimum", "energy_eV": 0.0, "lengths_Å": {"Ge41–Cl73": 3.5, "Ge49–Cl73": 2.15, "Ge49–Ge41": 2.49}}, {"state": "the saddle", "is": "a saddle", "energy_eV": 0.99, "lengths_Å": {"Ge41–Cl73": 2.46, "Ge49–Cl73": 2.49, "Ge49–Ge41": 2.85}, "angles_deg": {"Ge49–Cl73–Ge41": 70, "Ge49–Ge41–Cl73": 55}, "imaginary_wavenumber_per_cm": 77, "bonded_neighbours_Å": {"Ge41": "Ge56 2.46, Ge33 2.49, Ge36 2.54, Cl73 2.46", "Ge49": "Cl81 2.17, Cl83 2.19, Cl73 2.49", "Cl73": "Ge41 2.46, Ge49 2.49"}, "loewdin_charges_e": {"Ge41": 0.22, "Ge49": 0.51, "Cl73": -0.2, "mean of all atoms": 0.03}, "gap_eV": {"r²SCAN+rVV10": 1.12, "HSE06-D3(BJ)": 1.52}, "dipole_e_Å": -1.21}, {"state": "the path's end", "is": "a minimum", "energy_eV": 0.22, "lengths_Å": {"Ge41–Cl73": 2.23, "Ge49–Cl73": 3.03, "Ge49–Ge41": 4.48}, "bonded_neighbours_Å": {"Ge41": "Cl73 2.23, Ge56 2.44, Ge33 2.45, Ge36 2.51", "Ge49": "Cl81 2.18, Cl83 2.22", "Cl73": "Ge41 2.23"}, "loewdin_charges_e": {"Ge41": 0.25, "Ge49": 0.54, "Cl73": -0.18, "mean of all atoms": 0.03}, "gap_eV": {"r²SCAN+rVV10": 1.45, "HSE06-D3(BJ)": 1.88}, "dipole_e_Å": -1.29}, {"state": "the surface after the step", "is": "a minimum", "lengths_Å": {"Ge41–Cl73": 2.2}, "bonded_neighbours_Å": {"Ge41": "Cl73 2.20, Ge56 2.44, Ge33 2.45, Ge36 2.50", "Cl73": "Ge41 2.20"}, "loewdin_charges_e": {"Ge41": 0.27, "Cl73": -0.22, "mean of all atoms": 0.03}, "gap_eV": {"r²SCAN+rVV10": 1.47, "HSE06-D3(BJ)": 1.89}, "band_edges_from_the_vacuum_eV": {"r²SCAN+rVV10": {"highest_filled": -6.41, "lowest_empty": -4.94}, "HSE06-D3(BJ)": {"highest_filled": -6.67, "lowest_empty": -4.78}}, "dipole_e_Å": -1.09}, {"state": "the leaving gas", "is": "a molecule of GeCl₂", "bonded_neighbours_Å": {"Ge49": "Cl81 2.18, Cl83 2.18"}, "loewdin_charges_e": {"Ge49": 0.61, "mean of all atoms": 0.05}, "homo_lumo_gap_eV": {"r²SCAN+rVV10": 3.62, "HSE06-D3(BJ)": 4.37}}]}, "structures": {"about": "Positions in Å of the reacting groups and the atoms that hold them, with the vacuum along +z. The minima and saddles are r²SCAN+rVV10's. The slab is periodic in its plane, so two bonded atoms may be printed a cell apart.", "the path's start": "Ge33 2.79 5.65 12.77; Ge36 5.70 2.90 12.60; Ge41 4.19 4.14 14.17; Ge49 4.61 5.31 16.33; Ge56 3.28 2.12 15.29; Cl73 2.56 5.52 16.95; Cl81 5.59 4.12 17.81; Cl83 5.40 7.31 16.60", "the saddle": "Ge33 2.79 5.62 12.68; Ge36 5.67 2.92 12.61; Ge41 4.07 4.10 14.19; Ge49 5.74 4.40 16.48; Ge56 3.21 2.10 15.34; Cl73 3.60 5.62 16.07; Cl81 5.43 3.16 18.24; Cl83 6.75 6.10 17.41", "the path's end": "Ge33 2.75 5.64 12.63; Ge36 5.71 2.93 12.59; Ge41 4.04 4.11 14.05; Ge49 5.67 4.10 18.22; Ge56 3.25 2.15 15.27; Cl73 4.39 5.42 15.82; Cl81 4.26 5.16 19.51; Cl83 7.29 5.61 18.17"}, "notes_on_the_results": {"doubts": ["The layer is crowded, with a Cl of the reacting atom 3.16 Å from another atom's, and the energies include that strain or its relief."]}, "run_times": ["search for the lowest product with the learned potential PET-MAD and D3(BJ), 3 runs (82 to 84 atoms): 112 to 189 s each on 16 vCPUs (AMD EPYC, Intel Xeon).", "r²SCAN+rVV10 relaxation, with the learned potential PET-MAD choosing the steps, 9 runs (80 to 84 atoms): 44 to 236 s each on 16 vCPUs (AMD EPYC, Intel Xeon).", "r²SCAN+rVV10 single point, with a search for lower electronic states, 12 runs (80 to 84 atoms): 80 to 266 s each on 16 vCPUs (AMD EPYC, Intel Xeon).", "r²SCAN+rVV10 relaxation of a molecule in the DFT code, with the learned potential PET-MAD choosing the steps, 2 runs (2 to 3 atoms): 11 to 27 s each on 8 vCPUs (AMD EPYC).", "r²SCAN+rVV10 single point of a molecule in the DFT code, with a search for lower electronic states, 2 runs (2 to 3 atoms): 14 to 28 s each on 8 vCPUs (AMD EPYC).", "relaxations with the learned potential PET-MAD and D3(BJ) (84 atoms): 106 s on 8 vCPUs (Intel Xeon).", "search for the step's paths with the learned potential PET-MAD and D3(BJ) (84 atoms): 2,807 s on 16 vCPUs (AMD EPYC).", "starts for a second search with the learned potential PET-MAD and D3(BJ) (84 atoms): 209 s on 8 vCPUs (Intel Xeon).", "searches for saddles and their ends with a learned potential, and not DFT (84 atoms): 9 s on one shared H100.", "single points on a second search's paths with the learned potential PET-MAD and D3(BJ) (84 atoms): 47 s on 4 vCPUs (AMD EPYC).", "r²SCAN+rVV10 search for saddles and their ends in the DFT code, with the learned potential PET-MAD choosing the steps (84 atoms): 1,494 s on 16 vCPUs (AMD EPYC).", "first guesses at the step's saddles with the learned potential PET-MAD and D3(BJ) (84 atoms): 192 s on 16 vCPUs (Intel Xeon).", "relaxations with a learned potential, and not DFT (81 atoms): 8 s on one shared H100.", "checks of the proposed structures with the learned potential PET-MAD and D3(BJ) (84 atoms): 18 s on 8 vCPUs (Intel Xeon).", "rev-vdW-DF2 single point of a molecule in the DFT code, with a search for lower electronic states (3 atoms): 14 s on 8 vCPUs (Intel Xeon).", "RPBE single point of a molecule in the DFT code, with a search for lower electronic states (3 atoms): 9 s on 8 vCPUs (Intel Xeon).", "HSE06-D3(BJ) single point of a molecule in the DFT code, with a search for lower electronic states (3 atoms): 27 s on 8 vCPUs (Intel Xeon).", "rev-vdW-DF2 single point, with a search for lower electronic states (84 atoms): 101 s on 16 vCPUs (AMD EPYC).", "RPBE single point, with a search for lower electronic states (84 atoms): 62 s on 16 vCPUs (AMD EPYC).", "HSE06-D3(BJ) single point, with a search for lower electronic states (84 atoms): 23 s on one H200.", "rev-vdW-DF2 single points on 3 structures in the DFT code, with a search for lower electronic states (84 atoms): 239 s on 16 vCPUs (AMD EPYC).", "RPBE single points on 3 structures in the DFT code, with a search for lower electronic states (84 atoms): 253 s on 16 vCPUs (AMD EPYC).", "HSE06-D3(BJ) single points on 3 structures in the DFT code, with a search for lower electronic states (84 atoms): 60 s on one H200.", "r²SCAN+rVV10 force constants by finite differences in the DFT code, 4 runs (81 to 84 atoms): 355 to 811 s each on 16 vCPUs (AMD EPYC).", "r²SCAN+rVV10 force constants by finite differences in the DFT code (3 atoms): 61 s on 8 vCPUs (AMD EPYC).", "single points of a molecule or a capped cluster in HSE06-D3(BJ), ωB97M-V, r²SCAN+rVV10, in a triple-zeta basis, in the DFT code, 5 runs (3 to 17 atoms): 8 to 40 s each on 8 vCPUs (AMD EPYC, Intel Xeon).", "CCSD(T) of a molecule or a capped cluster in a triple-zeta basis, with MP2 in a quadruple-zeta one, in the DFT code, 3 runs (17 atoms): 57 to 124 s each on 32 vCPUs (AMD EPYC, Intel Xeon).", "CCSD(T) of a molecule or a capped cluster in a triple-zeta basis, with MP2 in a quadruple-zeta one, in the DFT code (14 atoms): 46 s on 16 vCPUs (AMD EPYC).", "CCSD(T) of a molecule or a capped cluster in a triple-zeta basis, with MP2 in a quadruple-zeta one, in the DFT code (3 atoms): 9 s on 8 vCPUs (Intel Xeon)."]}